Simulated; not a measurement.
{"formula": "Sn3O4", "space_group": "P2_1/c", "property": "refractive index and optical absorption", "method": {"name": "r²SCAN+rVV10 by independent particles, moved to HSE06's gap, without excitons, local fields, phonons or spin–orbit coupling", "program": "dft", "known_error": "In our tests on 54 crystals with direct gaps over 1.2 eV, it missed the refractive index measured below the gap by 3% on average, while Abbe numbers were about a quarter too high, and absorption near the edge was often only half the measured."}, "notes": ["Local fields would lower the index and the absorption most for light polarised perpendicular to its layers. In our tests on four layered semiconductors, that index less the one within the layers was 0.2 to 0.6 too high, so a large birefringence may be half the real one, and a small one many times too small or of the wrong sign.", "The onsets share the error of HSE06's gap. In our tests on 31 oxides and halides of Zn, Cd, Ga, In, Ge, Sn or Sb, HSE06's gap was nearly always narrower than the measured one, by 0.55 eV on average.", "Coordinates of k are in the reciprocal axes of the conventional cell.", "The remaining notes are on the crystal's structure and ground state.", "The gap in r²SCAN+rVV10 is typically 20 to 30% too narrow, by our tests."], "values": {"refractive_index_at_long_wavelengths": 2.34, "electronic_permittivity": 5.46, "refractive_index_at_589_nm": 2.53, "refractive_index_at_589_nm_by_polarisation": {"at 19° from a": 2.4, "at 15° from c": 2.59, "along b": 2.6}, "birefringence_at_long_wavelengths": 0.115, "birefringence_at_589_nm": 0.195, "abbe_number": null, "onset_of_direct_absorption_at_1_per_μm_eV": 2.81, "onset_above_band_gap_eV": 0.33, "onset_of_direct_absorption_at_10_per_μm_eV": 3.33, "direct_absorption_at_589_nm_per_μm": 0, "efficiency_of_an_ideal_solar_cell_0.5_μm_thick_by_direct_absorption_percent": 6.0}, "structure": {"cell": {"a": 8.142, "b": 4.843, "c": 5.751, "beta": 94.85}, "sites": [["Sn", "2a", 0, 0, 0], ["Sn", "4e", 0.3263, 0.0018, 0.7091], ["O", "4e", 0.0966, 0.1976, 0.7246], ["O", "4e", 0.2313, 0.6803, 0.5027]], "relaxed_in": "r²SCAN+rVV10", "starting_structure": "a calculated one from the Materials Cloud three-dimensional crystals database, as copied in the data set Massive Atomic Diversity"}, "ground_state": {"method": "r²SCAN+rVV10", "program": "dft", "energy_above_hull_meV_per_atom": 25, "magnetic_order": "none"}, "notes_on_the_results": {"notes": ["Every transition is moved up by 0.39 eV, which makes the least direct gap 2.76 eV, as in HSE06. The band gap in HSE06 is 2.49 eV, and without phonons nothing is absorbed between the two.", "The transition across r²SCAN+rVV10's least direct gap, at the zone-boundary point k = (0.5, 0, 0), is forbidden or nearly so: its Kane energy 2|p|²/m is under 0.01 eV. The first transition at that point whose mean Kane energy is 1 eV or more lies 0.61 eV higher.", "Some polarisation reaches 1 per μm at 2.79 eV, and at 3.29 eV all of them do, a spread of 0.50 eV.", "Up to 10 eV, the mean ε₂, smoothed, has peaks of 11 at 3.9 eV and 6.4 at 5.2 eV.", "The mean index rises by 0.1971 from 656 to 486 nm, for an Abbe number of 7.8, which doesn't count, since the crystal absorbs at or near those wavelengths.", "Sunlight (AM1.5G) offers 6.4 mA/cm² above the band gap of 2.49 eV, of which a film 500 nm thick on a mirror, with no reflection at its front, absorbs 3.0. With only the radiative loss of a perfect absorber with that gap, a film's efficiency would be 6.0%."]}, "run_times": {"this_property": ["HSE06 single point with band energies (14 atoms, 48 k-points, bands at 5 k-points): 1.9 min on 16 vCPUs (Intel Xeon).", "r²SCAN+rVV10 single point with independent-particle optics, 2 runs (14 atoms, 72 k-points): 24 s (1 k-point for the optics, 22 empty bands) and 7.9 min (47 empty bands) on 4 vCPUs (Intel Xeon).", "Together these used 63 vCPU-minutes."]}}